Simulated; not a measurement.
{"formula": "GaSe", "space_group": "R3m", "property": "electric field gradients and quadrupole couplings", "method": {"name": "r²SCAN+rVV10", "program": "dft", "known_error": "In our tests on 74 crystals, 83 quadrupole couplings of various elements lay typically 10% from the measured ones, and within 25% four times in five, though small ones can be far off."}, "notes": ["The gradients are for atoms at rest. Vzz is the tensor's principal value of largest size. A coupling is the size of eQVzz/h, for the isotope's tabulated quadrupole moment Q (Stone, IAEA, INDC(NDS)-0833, 2021). A site's number counts its element's sites in the structure's order.", "The remaining notes are on the crystal's structure and ground state.", "The gap in r²SCAN+rVV10 is typically 20 to 30% too narrow, by our tests."], "values": {"sites": {"Ga1": {"Vzz_1e21_V_per_m2": -8.43, "asymmetry": 0.0, "Vzz_axis": "along c (towards a neighbouring Ga)", "isotope": "69Ga", "quadrupole_coupling_size_MHz": 34.8, "highest_NQR_line_MHz": 17.4}, "Ga2": {"Vzz_1e21_V_per_m2": -8.44, "asymmetry": 0.0, "Vzz_axis": "along c (towards a neighbouring Ga)", "isotope": "69Ga", "quadrupole_coupling_size_MHz": 34.9, "highest_NQR_line_MHz": 17.5}, "Se1": {"Vzz_1e21_V_per_m2": -10.3, "asymmetry": 0.0}, "Se2": {"Vzz_1e21_V_per_m2": -10.0, "asymmetry": 0.0}}}, "structure": {"cell": {"a": 3.755, "c": 24.095}, "sites": [["Ga", "3a", 0, 0, 0], ["Ga", "3a", 0, 0, 0.1009], ["Se", "3a", 0, 0, 0.2853], ["Se", "3a", 0, 0, 0.4823]], "relaxed_in": "r²SCAN+rVV10", "starting_structure": "a calculated one from the Materials Project"}, "ground_state": {"method": "r²SCAN+rVV10", "program": "dft", "energy_above_hull_meV_per_atom": 0, "magnetic_order": "none"}, "notes_on_the_results": {"notes": ["By Löwdin's projections, Ga1's p orbital along the axis of Vzz holds 0.75 electrons, and the two across it 0.53 each on average; Ga2's p orbital along the axis of Vzz holds 0.75 electrons, and the two across it 0.53 each on average. These counts move charge from anions to cations, so they compare only between sites with like neighbours, and to about 0.03 electron. They can explain a change of tens of percent in a gradient, but no smaller one."]}, "run_times": {"this_property": ["r²SCAN+rVV10 single point with electric field gradients (4 atoms, 400 k-points): 12 s on 4 vCPUs (Intel Xeon).", "r²SCAN+rVV10 single point (4 atoms, 400 k-points): 11 s on 4 vCPUs (AMD EPYC).", "Together these used 92 vCPU-seconds."]}}